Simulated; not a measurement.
{"formula": "RhSbAs", "space_group": "P2_1/c", "property": "point defect", "of": {"defect": "Se on As's site"}, "method": {"name": "DD-RSH-CAM supercell at one k-point, with the atoms held where r²SCAN left them after a search in PBEsol, and corrected for its size", "program": "VASP 6.6.1, with our DFT code for the band gap and the permittivities, and pydefect 0.10.1 for the correction", "known_error": "Seventeen donors' levels were 0.19 eV from measured ones on average, but the six deeper than 0.1 eV were 0.4 off and the worst 1.7."}, "notes": ["Only the nearest neighbours are listed, so longer bonds may be left out."], "caution": "Some of these results are doubtful; see the notes after them.", "values": {"host_band_gap_eV": 0.37, "stable_charges": [1, 0], "further_charges_may_be_stable": true, "transition_levels": [{"charges": "+1/0", "above_valence_band_eV": null, "below_conduction_band_eV": null}]}, "structure": {"cell": {"a": 6.384, "b": 6.352, "c": 6.433, "beta": 114.83}, "sites": [["Rh", "4e", 0.2152, 0.008, 0.2062], ["Sb", "4e", 0.3445, 0.6285, 0.134], ["As", "4e", 0.1524, 0.1368, 0.8252]], "relaxed_in": "r²SCAN", "starting_structure": "a calculated one from the Materials Project"}, "ground_state": {"method": "r²SCAN", "program": "our DFT code", "energy_above_hull_meV_per_atom": 0, "magnetic_order": "none"}, "notes_on_the_results": {"notes": ["Those differ slightly, which adds to the error of any difference between the runs, and can by itself fail a check.", "Charges from +1 to −1 were calculated, in a supercell of 72 atoms whose images lie 11.7 Å apart. There, at one mean-value k-point, away from Γ, VASP relaxed ten defect structures with PBEsol, and then, with r²SCAN, the best at each charge that the defect held. A relaxation stops, often at its first step in the second functional, once it is predicted to gain under 4 meV more in the first or 8 meV in the second, and that gain is counted. One that runs out of steps may have up to 50 meV left. The size correction (after Kumagai and Oba) uses a static permittivity of 29 to 31 by axis, from our DFT code's perturbation theory with r²SCAN. That functional gives this crystal a direct gap of only 0.50 eV, so the permittivity is a rough one, from a coarse k-mesh that avoids the points of high symmetry.", "VASP then ran DD-RSH-CAM on three of the defect's structures and on the perfect cell, with the atoms held. Those are the states that were stable in r²SCAN or might become so, and the hybrid hasn't tested any other charge. The valence-band top is the perfect cell's highest level, moved by r²SCAN's step from its k-point to the true top, and the gap of 0.4 eV is DD-RSH-CAM's by our DFT code. These values leave out spin–orbit coupling, which narrows the ground state's gap by 0.03 eV. DD-RSH-CAM's share of exact exchange falls from 100% at short range to 4% at long range, which is the inverse of the crystal's electronic permittivity, and is half way between at 0.4 Å. Where a band edge is made of d levels whose shell isn't full, DD-RSH-CAM's gap can be far too wide: by 1 to 3 eV in the monoxides from MnO to NiO (Liu et al., 2020, J. Phys.: Condens. Matter 32, 015502). In our tests it is 0.7 eV too wide in TiO₂, whose shell is empty, and in LiCoO₂, whose cobalt has no moment, it is 6.5 eV where HSE06 gives 4.2.", "A carrier that is widely spread in r²SCAN isn't shown to be localised in the hybrid. In so small a cell its exchange with itself and the size correction then make its level too deep, so that isn't settled.", "A charge of −1 isn't counted, since its last carriers may belong to the host, and stay near the defect only in so small a cell. But it may be a real state of the defect.", "As the Fermi level rises through the gap, the defect's charge seems to go from +1 to 0, then −1. (+1/0) isn't settled, and came out 0.31 eV above the valence-band top and 0.06 eV below the conduction-band bottom. (0/−1) isn't settled, and came out 0.35 eV above the valence-band top and 0.02 eV below the conduction-band bottom.", "Counting from the valence-band top, the study from r²SCAN's energies, in HSE06's gap of 0.6 eV, has (+1/0) shallow, under 0.01 eV from the conduction-band bottom by a hydrogen-like model.", "At a charge of +1, it has 3 Rh at 2.44 to 2.50 Å and 1 Sb at 2.71 Å, where As had 3 Rh at 2.46 Å and 1 Sb at 2.67 Å. At a charge of 0, with one unpaired electron and 40% of the atoms' spin on two Rh, one Se and one As, it has 3 Rh at 2.49 to 2.51 Å and 1 Sb at 2.69 Å, where As had 3 Rh at 2.46 Å and 1 Sb at 2.67 Å. At a charge of −1, it has 3 Rh at 2.54 Å and 1 Sb at 2.68 Å, where As had 3 Rh at 2.46 Å and 1 Sb at 2.67 Å.", "At a charge of −1 the extra electrons spread widely from each of the search's usual starting structures that settled in PBEsol, whose conduction band lies too low. So four distorted starting structures were relaxed again at a k-point where that band lies 0.27 eV higher. None gave a settled structure with those electrons localised in the gap. A DX centre isn't ruled out.", "The remaining notes are on the crystal's structure and ground state.", "In r²SCAN, a gap as narrow as this crystal's is often half the real one, or less."]}, "run_times": {"this_property": ["Our DFT code, r²SCAN DFPT permittivity and Born charges with their ground state (12 atoms, 180 k-points, 810-point k-mesh for the density and further k-points of its own for the field's response): 2.5 min on 16 vCPUs (AMD EPYC).", "Our DFT code, RPA@r²SCAN dielectric matrix at one q-point with its ground state (12 atoms, 4 k-points, 988 empty bands, 150 eV screening cutoff): 38 s on 16 vCPUs (AMD EPYC).", "Our DFT code, DD-RSH-CAM single point (12 atoms, 72 k-points): 3.0 min on 16 vCPUs (AMD EPYC).", "Our DFT code, DD-RSH-CAM's screened stand-in single point with band energies (12 atoms, 72 k-points, bands at 8 k-points): 5.2 min on 16 vCPUs (AMD EPYC).", "Our DFT code, r²SCAN single point (12 atoms, 40 k-points): 6 s on 4 vCPUs (AMD EPYC 9R45).", "Our DFT code, HSE06 single point with band energies (12 atoms, 72 k-points, bands at 8 k-points): 3.7 min on 16 vCPUs (AMD EPYC).", "Our DFT code, r²SCAN single point with band energies (12 atoms, 90 k-points, bands at 4 k-points): 15 s on 4 vCPUs (AMD EPYC).", "Our DFT code, r²SCAN DFPT permittivity and Born charges with their ground state (12 atoms, 36 k-points): 2.7 min on 16 vCPUs (AMD EPYC).", "Our DFT code, r²SCAN DFPT Γ-point phonons with their ground state (12 atoms, 36 k-points): 12 min on 16 vCPUs (AMD EPYC).", "pydefect, finite-size charge corrections, 12 runs: 2 to 4 s each on 4 vCPUs, summing to 28 s.", "Its runs, timed or not, include those on the perfect crystal, and the semilocal search for the defect's structures."]}}